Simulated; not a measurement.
{"formula": "LaNbPt2Sn2", "space_group": "Pmn2_1", "property": "relaxed structure and formation energy", "method": {"name": "r²SCAN", "program": "dft", "known_error": "On alloys and other crystals with few anions or none in our tests, it missed measured formation enthalpies by 0.05 eV per atom and volumes by 1.5% on average. Its competing phases and elements may have used any of our builds. Put on one zero, their energies agreed within 0.13 meV per atom in nine of ten, but about one magnetic run in fifty ended in another state."}, "notes": ["A learned potential took the relaxation's first steps, and DFT finished it. No distortion of lower symmetry was looked for, except any that an order of spins or orbitals brings, so the crystal may be unstable against one.", "The values with spin–orbit coupling rest on a further run, with no atom moved. All the others leave it out.", "The hull is built from a list of measured and predicted phases of these elements, in the same method. Most of those were relaxed by a learned potential and then loosely by DFT, which in a few left the potential's cell as it was.", "In our tests the cohesive energies of 22 transition metals missed by 0.4 eV per atom on average, and a compound carries its elements' errors in proportion.", "A label such as Pt1 counts that element's sites, in the structure's order.", "Our list of phases has no other structure of this formula, so none was compared.", "In an intermetallic compound, boride, carbide or silicide of a transition metal, the gap in r²SCAN can be too wide as well as too narrow."], "caution": "Some of these results are doubtful; see the notes after them.", "structure": {"cell": {"a": 4.552, "b": 9.373, "c": 6.598}, "sites": [["La", "2a", 0, 0.1182, 0], ["Nb", "2a", 0, 0.6165, 0.001], ["Pt", "2a", 0, 0.3953, 0.7376], ["Pt", "2a", 0, 0.8356, 0.7768], ["Sn", "2a", 0, 0.1477, 0.5075], ["Sn", "2a", 0, 0.6182, 0.4841]], "relaxed_in": "r²SCAN", "before_relaxation": {"source": "a calculated one from the Open Quantum Materials Database", "space_group": "Pmn2_1", "cell": {"a": 4.589, "b": 9.329, "c": 6.615}, "sites": [["La", "2a", 0, 0.1211, 0], ["Nb", "2a", 0, 0.619, 0.0007], ["Pt", "2a", 0, 0.3938, 0.7369], ["Pt", "2a", 0, 0.8424, 0.7732], ["Sn", "2a", 0, 0.1416, 0.5082], ["Sn", "2a", 0, 0.6182, 0.4821]]}}, "values": {"formation_energy_eV_per_atom": -0.867, "energy_above_hull_meV_per_atom": 19, "cohesive_energy_eV_per_atom": 5.57, "band_gap_eV": 0.59, "gap_is_direct": false, "least_direct_gap_eV": 0.85, "density_g_per_cm3": 10.14, "volume_Å3_per_atom": 23.46, "magnetic_order": "none", "formation_energy_with_spin_orbit_eV_per_atom": -0.859, "band_gap_with_spin_orbit_eV": 0.54, "least_direct_gap_with_spin_orbit_eV": 0.88, "dimensions_of_bonding": 3, "is_polar": true, "nearest_neighbours_Å": {"Nb–Pt": 2.53, "Pt–Sn": 2.68, "La–Pt": 2.95}, "neighbours": {"La": "4 Pt (2 at 2.95, 1 at 3.03 and 1 at 3.12 Å) and 6 Sn (1 at 3.26, 3 at 3.36 and 2 at 3.38 Å)", "Nb": "4 Pt (1 at 2.53, 1 at 2.71 and 2 at 2.76 Å) and 6 Sn (4 at 3.17, 1 at 3.19 and 1 at 3.41 Å)", "Pt1": "4 Sn (1 at 2.68, 1 at 2.77 and 2 at 2.80 Å), 3 Nb (1 at 2.71 and 2 at 2.76 Å) and 1 La at 3.12 Å", "Pt2": "1 Nb at 2.53 Å, 4 Sn (2 at 2.74, 1 at 2.81 and 1 at 3.42 Å) and 3 La (2 at 2.95 and 1 at 3.03 Å)", "Sn1": "4 Pt (2 at 2.74, 1 at 2.77 and 1 at 3.42 Å), 2 Nb at 3.17 Å and 4 La (1 at 3.26, 1 at 3.36 and 2 at 3.38 Å)", "Sn2": "4 Pt (1 at 2.68, 2 at 2.80 and 1 at 2.81 Å), 4 Nb (2 at 3.17, 1 at 3.19 and 1 at 3.41 Å) and 2 La at 3.36 Å"}, "lowest_mixture_of_other_formulas": [{"formula": "La3Pt4Sn6", "space_group": "P2_1/m", "share_of_atoms": 0.722, "formation_energy_eV_per_atom": -0.992, "structure_is_by_analogy": true}, {"formula": "NbPt", "space_group": "P4/mmm", "share_of_atoms": 0.167, "formation_energy_eV_per_atom": -0.71, "structure_is_by_analogy": true}, {"formula": "Nb3Pt", "space_group": "Pm-3n", "share_of_atoms": 0.111, "formation_energy_eV_per_atom": -0.457, "structure_is_from": "the Materials Project"}], "energy_above_that_mixture_meV_per_atom": 19}, "notes_on_the_results": {"notes": ["With a gap as narrow as this crystal's, r²SCAN can put the wrong valley lowest, as it does in Ge.", "The formation energy is relative to double hcp La, bcc Nb, fcc Pt and grey Sn.", "No moments survive from a start with parallel spins.", "The band gap is indirect, from a point near k = (0.18, 0.5, 0) to the zone-boundary point k = (0.5, 0, 0). The least direct gap lies at Γ. Here k is in the reciprocal axes of the conventional cell."]}, "run_times": {"relaxation_and_ground_state": ["The learned potential PET-MAD, first guess at the structure, which DFT may not use (12 atoms): 21 s on 4 vCPUs (Intel Xeon).", "r²SCAN single point, 4 runs (12 atoms): from 19 s (54 k-points) to 33 s (128 k-points) on 4 vCPUs (AMD EPYC), summing to 1.8 min.", "r²SCAN relaxation (12 atoms, 105 k-points, 6 steps): 17 s on 16 vCPUs (AMD EPYC).", "r²SCAN single point with band energies (12 atoms, 90 k-points, bands at 86 k-points): 20 s on 16 vCPUs (AMD EPYC).", "r²SCAN single point with band energies, 2 runs (12 atoms, 90 k-points): 22 s (bands at 15 k-points) and 26 s (bands at 7 k-points) on 4 vCPUs.", "r²SCAN+SOC single point with band energies (12 atoms, 54 k-points, bands at 13 k-points): 20 s on 16 vCPUs (AMD EPYC).", "Together these used 27 vCPU-minutes."]}}